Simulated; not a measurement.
{"formula": "C", "space_group": "Fd-3m", "property": "the band gap in LAK, TASK, mTASK or HLE17, semilocal stand-ins for a hybrid", "method": {"name": "a meta-GGA made for gaps, starting from the crystal as relaxed in r²SCAN", "program": "VASP 6.6.1", "settings": {"functional": "HLE17"}, "run_in": "HLE17", "in_general": "Each meta-GGA is self-consistent on the ground state's structure and magnetic order, without spin–orbit coupling. In our tests against measured gaps, mean errors for s–p semiconductors and wide-gap insulators were: TASK +0.1 and −0.5 eV, mTASK +0.4 and +0.5, LAK −0.2 and −2.4, HLE17 −0.3 and −1.7, and r²SCAN −0.6 and −2.5. All were low for oxides with empty d shells, and TASK averaged −0.7 in oxides and fluorides. VASP gives the levels, and our own scripts find the band edges. Any check in GPAW calls Libxc through a wrapper of our own for LAK and HLE17, and makes some of its PAW files afresh.", "caveats": ["HLE17's authors scaled its exchange and correlation empirically, partly to match semiconductors' measured band gaps, and this crystal may have been among those used."]}, "structure": {"origin_choice": 2, "cell": {"a": 3.56}, "sites": [["C", "8a", 0.125, 0.125, 0.125]], "relaxed_in": "r²SCAN", "starting_structure": "a measured one from the Crystallography Open Database"}, "values": {"band_gap_in_HLE17_in_eV": 5.03, "excess_of_the_least_direct_gap_over_the_band_gap_in_HLE17_in_eV": 1.32}, "notes_on_the_results": {"notes": ["Band gap in HLE17, by VASP, on the structure that r²SCAN gave: 5.03 eV, indirect, from Γ to a point near k = (0.7, 0, 0). The least direct gap is 6.35 eV, at Γ. Here k is in the reciprocal axes of the conventional cell.", "Band gap in r²SCAN itself, by our DFT code in the ground state: 4.36 eV, indirect, from Γ to a point near k = (0.72, 0, 0)."]}, "run_times": {"this_calculation": ["VASP, HLE17 ground state and band-edge search (2 atoms, 9×9×9 k-mesh): 14 s on 16 vCPUs (Intel Xeon)."]}}